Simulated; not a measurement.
{"title": "AsH₃(g) → AsH₂* + H*, at the two atoms of one dimer (bare Ge and bare Ge) on otherwise H-covered Ge(001)-2×1", "sort": "dissociative adsorption", "process": "epitaxy on Ge from the vapour, or its doping, pretreatment or contamination", "equation": "AsH₃(g) → AsH₂* + H*", "surface": "H-covered Ge(001)-2×1: rows of dimers, eight to a cell. Each dangling bond bears H, except at the reacting site. The site is the two atoms of one dimer (Ge and Ge), which are bare. What it costs to uncover a site isn't counted. In the equation, * marks a group on the surface.", "molecules": ["arsine"], "series": [{"series": "dissociative adsorption, as the crystal changes (reaction: AsH₃(g) → AsH₂* + H*; face: (001)-2×1; cover of the other sites: H; site: the two atoms of one dimer)", "what_changes": "the crystal", "here": "Ge, at the two atoms of one dimer (bare Ge and bare Ge)"}, {"series": "dissociative adsorption, as the reaction changes (crystal: Ge; face: (001)-2×1; cover of the other sites: H; at the two atoms of one dimer (bare Ge and bare Ge))", "what_changes": "the reaction", "here": "AsH₃(g) → AsH₂* + H*"}, {"series": "dissociative adsorption, as the cover of the other sites changes (reaction: AsH₃(g) → AsH₂* + H*; crystal: Ge; face: (001)-2×1; at the two atoms of one dimer (bare Ge and bare Ge))", "what_changes": "the cover of the other sites", "here": "H"}, {"series": "dissociative adsorption, as the face changes (reaction: AsH₃(g) → AsH₂* + H*; crystal: Ge; cover of the other sites: H)", "what_changes": "the face", "here": "(001)-2×1, at the two atoms of one dimer (bare Ge and bare Ge)"}, {"series": "dissociative adsorption, as the site's atoms change (reaction: AsH₃(g) → AsH₂* + H*; crystal: Ge; face: (001)-2×1; cover of the other sites: H; site: the two atoms of one dimer)", "what_changes": "the site's atoms", "here": "at the two atoms of one dimer (bare Ge and bare Ge)"}], "method": {"slab": "The slab has 7 atomic layers, and was built at the bulk's r²SCAN+rVV10 lattice constants. Its lowest two layers are held, as is the underside's ending of H. The top's reconstruction and cover were chosen, and weren't tested against others. For this record DFT relaxed all but the 64 held atoms of the slab's 158 (Ge₁₁₂H₄₆), in a periodic cell of 16.00 by 16.00 Å at 90° (2.56 nm²) that is 25 Å high.", "dft": "Plane-wave PAW DFT in our DFT code, with a cutoff of 510 eV (around which the plane waves fade out), the single k-point (0.25, 0.25), Gaussian smearing of 0.02 eV and a dipole correction. Each gas is one molecule in a box, at the same cutoff. Structures were converged on r²SCAN+rVV10's own forces, to 0.03 eV/Å unless a doubt says otherwise, by our optimiser, in which a learned potential only chooses the next point. Each energy is then a single point with a search for lower electronic states, magnetic ones included. The values in HSE06-D3(BJ), rev-vdW-DF2 and RPBE are such single points on r²SCAN+rVV10's structures, and not those methods' own minima or saddles. RPBE has no dispersion term, so can put a state that dispersion binds, as it does a large adsorbed molecule, far too high.", "search": "Paths were searched with the potential PET-MAD (PET-MAD-S 1.6, learned from r²SCAN without spin), with D3(BJ) added. From 2 choices of reacting atoms it relaxed 112 poses with the bonds half made, tried to climb from 16 of them to saddles, and drove the bonds from 10 other starts, and found 26 paths, repeats included. 5 of the lowest paths were then tried in DFT. The record gives one that runs downhill from the gas if there is one, and otherwise the lowest, preferring those without side reactions. Each saddle has a negative curvature in DFT, and was followed down on both sides. A lower path, or another reaction altogether, may exist. Any barrier between the gas and the path's start wasn't searched for in DFT.", "clusters": "A value “on a cluster” is the slab's in HSE06-D3(BJ), plus the named method's less HSE06-D3(BJ)'s on H15AsGe9, which is cut from each structure around the reacting atoms, with H on its 12 cut bonds. A gas is its own cluster. Those runs are our DFT code's, all-electron and scalar-relativistic, with the functionals in x2c-TZVPPall with added diffuse functions, and with no counterpoise correction. Whatever the cluster leaves out, such as most of a molecule's binding by dispersion, stays the hybrid's. As a test of the cut, the change from r²SCAN+rVV10 to HSE06-D3(BJ) in the barrier differs by 0.04 eV between cluster and slab, or 6% of that value.", "zero_point_terms": "They are harmonic, from the vibrations of 10 atoms at and around the reacting bonds, with all the others held. Each is for r²SCAN+rVV10's own states, and needn't suit a method whose value is between others.", "warnings": "The optimiser's points go through the program's interface for dynamics, which can warn of a trajectory's energy whenever the search jumps to an unrelated structure. A real change of electronic state at a given structure shows against its single point, and is then listed as a doubt."}, "known_errors": ["This sort of step missed our check against measurements. Against 3 measured activation energies of hydrides' and HCl's sticking on Si(001) and Ge(001), with zero-point terms added and the lowest of our mechanisms for each, r²SCAN+rVV10 was off by 0.33 eV on average (98% of their mean size), and too low in each. On the same structures the error was 0.26 eV (77%) in HSE06-D3(BJ), 0.21 eV (62%) in rev-vdW-DF2, 0.19 eV (57%) in RPBE. An apparent activation energy of sticking is only a rough measure of the saddle's energy from the gas.", "In 94 random steps of this kind, a second search with two to four times the tries found a path more than 0.1 eV lower, or one with no barrier, in 6, where barriers averaged 1.0 eV. Six slower ones hadn't ended, and neither search can find a mechanism that wasn't among its routes.", "On our structures, mostly of non-metals, VASP's single points repeated 133 of r²SCAN+rVV10's barriers to 0.008 eV on average (1% of their mean size), and 159 reaction energies to 0.012 eV (1%). A finer k-mesh moved such values by under 0.01 eV on average (under 1%), and by 0.17 eV at most.", "Energies are electronic ones, extrapolated to no smearing, with no zero-point, thermal or entropy terms and no spin–orbit coupling. They hold for this slab and coverage, and the slab's size wasn't varied for this case."], "reacting_bonds": {"site_and_mechanism": "AsH₂ goes to a surface Ge atom and H to the other", "bonds_to_form": ["As159–Ge12", "H160–Ge11"], "bonds_to_break": ["As159–H160"]}, "outcome": "One saddle was found on the path.", "values": [{"quantity": "barrier", "definition": "The energy of the saddle less that of the path's start.", "eV": {"r²SCAN+rVV10": 0.62, "HSE06-D3(BJ)": 0.7, "rev-vdW-DF2": 0.67, "RPBE": 0.67, "ωB97M-V on a cluster": 0.96}, "agreement": "The slab's 3 methods with dispersion span 0.08 eV, or 13% of r²SCAN+rVV10's value.", "zero_point_term_to_add_eV": {"r²SCAN+rVV10": -0.09}}, {"quantity": "saddle's energy from the gas", "definition": "The energy of the saddle less that of the reactants apart. It's negative where the saddle lies below the gas's level.", "eV": {"r²SCAN+rVV10": -0.12, "HSE06-D3(BJ)": -0.2, "rev-vdW-DF2": 0.06, "RPBE": 0.45, "ωB97M-V on a cluster": 0.13}, "agreement": "The slab's 3 methods with dispersion disagree on the sign, and span 0.26 eV, or 217% of r²SCAN+rVV10's value. RPBE, without dispersion, has the opposite sign to r²SCAN+rVV10. ωB97M-V on a cluster has the opposite sign to r²SCAN+rVV10.", "zero_point_term_to_add_eV": {"r²SCAN+rVV10": -0.03}}, {"quantity": "reverse barrier", "definition": "The energy of the saddle less that of the path's end.", "eV": {"r²SCAN+rVV10": 1.8, "HSE06-D3(BJ)": 1.81, "rev-vdW-DF2": 1.6, "RPBE": 1.64, "ωB97M-V on a cluster": 2.14}, "agreement": "The slab's 3 methods with dispersion span 0.21 eV, or 12% of r²SCAN+rVV10's value.", "zero_point_term_to_add_eV": {"r²SCAN+rVV10": -0.07}}, {"quantity": "adsorption energy", "definition": "The energy of the path's start less that of the reactants apart. It's negative where the gas binds. In that state Ge12–As159 formed already, though none of the step's bonds has parted. Only places near the reacting sites were searched.", "eV": {"r²SCAN+rVV10": -0.74, "HSE06-D3(BJ)": -0.9, "rev-vdW-DF2": -0.61, "RPBE": -0.22, "ωB97M-V on a cluster": -0.83}, "agreement": "The slab's 3 methods with dispersion agree on the sign, and span 0.29 eV, or 39% of r²SCAN+rVV10's value. RPBE, without dispersion, has the same sign as r²SCAN+rVV10.", "zero_point_term_to_add_eV": {"r²SCAN+rVV10": 0.06}}, {"quantity": "reaction energy", "definition": "The energy of the path's end less that of the reactants apart. It's negative where the step releases energy. The product is the minimum in which this path ends, and may not be the lowest.", "eV": {"r²SCAN+rVV10": -1.92, "HSE06-D3(BJ)": -2.02, "rev-vdW-DF2": -1.54, "RPBE": -1.18, "ωB97M-V on a cluster": -2.01}, "agreement": "The slab's 3 methods with dispersion agree on the sign, and span 0.48 eV, or 25% of r²SCAN+rVV10's value. RPBE, without dispersion, has the same sign as r²SCAN+rVV10.", "zero_point_term_to_add_eV": {"r²SCAN+rVV10": 0.04}}], "rate_constants": {"about": "log₁₀ of rates in s⁻¹ over one saddle at one site, by harmonic transition-state theory. Each takes its method's energies, and r²SCAN+rVV10's quantum vibrations of the atoms that the zero-point terms cover, with those under 50 cm⁻¹ raised to that. The spread is that of the methods with dispersion. It isn't the whole error, since tunnelling, other paths, anharmonic motion and the other atoms' entropy are left out. None is given where a barrier is too low for the theory, or from a molecule that the method binds by under 3kT. They haven't been checked against measurements, and aren't rates of growth or etching.", "tables": [{"of": "From the gas over the saddle. It's for a free site and an ideal gas at 1 Torr, and holds while adsorbed molecules mostly desorb again. None is given where they would mostly fill the site.", "rates": [{"celsius": 300, "log10_per_second": {"r²SCAN+rVV10": 3.1, "HSE06-D3(BJ)": 3.9, "rev-vdW-DF2": 1.5, "RPBE": -1.9, "ωB97M-V on a cluster": 0.9}, "spread_in_decades": 3.0}, {"celsius": 400, "log10_per_second": {"r²SCAN+rVV10": 3.0, "HSE06-D3(BJ)": 3.7, "rev-vdW-DF2": 1.7, "RPBE": -1.2, "ωB97M-V on a cluster": 1.2}, "spread_in_decades": 2.5}, {"celsius": 500, "log10_per_second": {"r²SCAN+rVV10": 3.0, "HSE06-D3(BJ)": 3.5, "rev-vdW-DF2": 1.8, "RPBE": -0.7, "ωB97M-V on a cluster": 1.4}, "spread_in_decades": 2.1}]}, {"of": "From the path's start over the saddle. The molecule can desorb instead, so this doesn't rank gases by how readily they react.", "rates": [{"celsius": 300, "log10_per_second": {"r²SCAN+rVV10": 7.5, "HSE06-D3(BJ)": 6.8, "rev-vdW-DF2": 7.1, "RPBE": 7.1, "ωB97M-V on a cluster": 4.6}, "spread_in_decades": 2.9}, {"celsius": 400, "log10_per_second": {"r²SCAN+rVV10": 8.3, "HSE06-D3(BJ)": 7.7, "rev-vdW-DF2": 7.9, "RPBE": null, "ωB97M-V on a cluster": 5.8}, "spread_in_decades": 2.5}, {"celsius": 500, "log10_per_second": {"r²SCAN+rVV10": 8.8, "HSE06-D3(BJ)": 8.3, "rev-vdW-DF2": 8.5, "RPBE": null, "ωB97M-V on a cluster": 6.6}, "spread_in_decades": 2.2}]}, {"of": "Backwards from the path's end over the saddle.", "rates": [{"celsius": 300, "log10_per_second": {"r²SCAN+rVV10": -2.4, "HSE06-D3(BJ)": -2.5, "rev-vdW-DF2": -0.6, "RPBE": -0.9, "ωB97M-V on a cluster": -5.3}, "spread_in_decades": 4.7}, {"celsius": 400, "log10_per_second": {"r²SCAN+rVV10": -0.1, "HSE06-D3(BJ)": -0.2, "rev-vdW-DF2": 1.4, "RPBE": 1.2, "ωB97M-V on a cluster": -2.6}, "spread_in_decades": 4.0}, {"celsius": 500, "log10_per_second": {"r²SCAN+rVV10": 1.6, "HSE06-D3(BJ)": 1.5, "rev-vdW-DF2": 2.9, "RPBE": 2.7, "ωB97M-V on a cluster": -0.6}, "spread_in_decades": 3.5}]}]}, "states": {"about": "All of these are r²SCAN+rVV10's, unless a key names another method. An atom's number is its place in the cell, and a bonded neighbour is any atom within about 1.3 times the sum of the covalent radii, which at a saddle can be a mere contact. Energies count from the surface before the step, with any arriving gas far away. An imaginary wavenumber is from DFT's curvature along a direction that the optimiser's model gave, so its size is a lower limit. Stiff vibrations are the harmonic ones above 1300 cm⁻¹, of the atoms around the reacting bonds alone. Bader's charges are left out where their basins were doubtful, and on a slab with covalent bonds between like atoms, where their signs can mislead. Löwdin's are on another scale, and are too positive by the electrons that their orbitals miss, as their mean shows. A slab's gap and edges are those of the whole thin slab at its k-points, surface states and underside included, so they aren't the material's own. Those points omit Γ, so they can overstate even the slab's gap, and serve only to compare states. Where a molecule has no bound empty level, its LUMO is a state of its box. The dipole is the whole cell's, and is positive where its positive end is on top.", "in_order": [{"state": "the surface before the step", "is": "a minimum", "bonded_neighbours_Å": {"Ge11": "Ge23 2.43, Ge27 2.44, Ge12 2.50", "Ge12": "Ge11 2.50, Ge28 2.52, Ge24 2.52"}, "loewdin_charges_e": {"Ge11": 0.21, "Ge12": -0.1, "mean of all atoms": 0.03}, "gap_eV": {"r²SCAN+rVV10": 1.12, "HSE06-D3(BJ)": 1.5}, "band_edges_from_the_vacuum_eV": {"r²SCAN+rVV10": {"highest_filled": -5.08, "lowest_empty": -3.97}, "HSE06-D3(BJ)": {"highest_filled": -5.24, "lowest_empty": -3.74}}, "dipole_e_Å": 0.15}, {"state": "the arriving gas", "is": "a molecule of AsH₃", "lengths_Å": {"As159–H160": 1.52}, "stiff_vibrations_per_cm": [2189, 2204, 2204], "bonded_neighbours_Å": {"As159": "H162 1.52, H161 1.52, H160 1.52", "H160": "As159 1.52"}, "loewdin_charges_e": {"As159": 0.09, "H160": 0.03, "mean of all atoms": 0.04}, "homo_lumo_gap_eV": {"r²SCAN+rVV10": 6.79, "HSE06-D3(BJ)": 6.85}}, {"state": "the path's start", "is": "a minimum", "energy_eV": -0.74, "lengths_Å": {"As159–Ge12": 2.54, "H160–Ge11": 4.46, "As159–H160": 1.5}, "stiff_vibrations_per_cm": [2218, 2247, 2258], "bonded_neighbours_Å": {"Ge11": "Ge23 2.53, Ge27 2.53, Ge12 2.57", "Ge12": "Ge28 2.46, Ge24 2.46, Ge11 2.57, As159 2.54", "As159": "H162 1.50, H160 1.50, H161 1.50, Ge12 2.54", "H160": "As159 1.50"}, "loewdin_charges_e": {"Ge11": -0.14, "Ge12": 0.07, "As159": 0.41, "H160": 0.06, "mean of all atoms": 0.03}, "gap_eV": {"r²SCAN+rVV10": 1.71, "HSE06-D3(BJ)": 2.09}, "dipole_e_Å": 0.61}, {"state": "the saddle", "is": "a saddle", "energy_eV": -0.12, "lengths_Å": {"As159–Ge12": 2.48, "H160–Ge11": 2.08, "As159–H160": 1.67}, "angles_deg": {"H160–As159–Ge12": 84, "As159–H160–Ge11": 120}, "imaginary_wavenumber_per_cm": 815, "stiff_vibrations_per_cm": [1346, 2077, 2248], "bonded_neighbours_Å": {"Ge11": "Ge23 2.49, Ge27 2.49, Ge12 2.54", "Ge12": "Ge24 2.44, Ge28 2.44, Ge11 2.54, As159 2.48", "As159": "H162 1.50, H161 1.52, H160 1.67, Ge12 2.48", "H160": "As159 1.67"}, "loewdin_charges_e": {"Ge11": -0.13, "Ge12": 0.05, "As159": 0.26, "H160": 0.06, "mean of all atoms": 0.03}, "gap_eV": {"r²SCAN+rVV10": 1.68, "HSE06-D3(BJ)": 2.05}, "dipole_e_Å": 0.49}, {"state": "the path's end", "is": "a minimum", "energy_eV": -1.92, "lengths_Å": {"As159–Ge12": 2.44, "H160–Ge11": 1.54, "As159–H160": 3.92}, "stiff_vibrations_per_cm": [2043, 2151, 2166], "bonded_neighbours_Å": {"Ge11": "H160 1.54, Ge27 2.45, Ge23 2.45, Ge12 2.50", "Ge12": "As159 2.44, Ge28 2.45, Ge24 2.45, Ge11 2.50", "As159": "H162 1.52, H161 1.52, Ge12 2.44", "H160": "Ge11 1.54"}, "loewdin_charges_e": {"Ge11": 0.09, "Ge12": 0.08, "As159": 0.04, "H160": -0.02, "mean of all atoms": 0.03}, "gap_eV": {"r²SCAN+rVV10": 1.78, "HSE06-D3(BJ)": 2.17}, "dipole_e_Å": 0.17}]}, "structures": {"about": "Positions in Å of the reacting groups and the atoms that hold them, with the vacuum along +z. The slab is periodic in its plane, so two bonded atoms may be printed a cell apart. The minima and saddles are r²SCAN+rVV10's.", "the path's start": "Ge11 8.53 8.00 15.78; Ge12 11.01 8.00 15.11; Ge23 8.12 6.12 14.14; Ge24 11.89 5.97 14.03; Ge27 8.13 9.88 14.14; Ge28 11.89 10.04 14.04; As159 12.30 7.97 17.30; H160 12.05 9.06 18.31; H161 13.80 8.03 17.23; H162 12.14 6.77 18.19", "the saddle": "Ge11 8.62 8.00 15.59; Ge12 11.13 8.00 15.12; Ge23 8.11 6.06 14.12; Ge24 11.91 5.95 14.06; Ge27 8.12 9.94 14.11; Ge28 11.90 10.05 14.05; As159 11.17 8.07 17.60; H160 9.52 8.30 17.44; H161 12.21 8.67 18.55; H162 11.20 6.65 18.08", "the path's end": "Ge11 8.76 8.00 15.33; Ge12 11.26 8.00 15.34; Ge23 8.12 6.00 14.07; Ge24 11.89 6.00 14.06; Ge27 8.12 10.00 14.07; Ge28 11.88 10.00 14.07; As159 12.05 8.13 17.65; H160 8.23 8.00 16.78; H161 13.48 7.80 17.24; H162 11.74 6.65 17.89"}, "run_times": ["relaxations with the learned potential PET-MAD and D3(BJ) (158 atoms): 27 s on 8 vCPUs (Intel Xeon).", "search for the step's paths with the learned potential PET-MAD and D3(BJ) (162 atoms): 1,096 s on 16 vCPUs (Intel Xeon).", "r²SCAN+rVV10 relaxation in our DFT code, with the learned potential PET-MAD choosing the steps, 4 runs (158 to 162 atoms): 154 to 346 s each on 16 vCPUs (AMD EPYC, Intel Xeon).", "r²SCAN+rVV10 single point in our DFT code, with a search for lower electronic states, 7 runs (158 to 162 atoms): 295 to 409 s each on 16 vCPUs (AMD EPYC, Intel Xeon).", "r²SCAN+rVV10 relaxation of a molecule in our DFT code, with the learned potential PET-MAD choosing the steps (4 atoms): 14 s on 8 vCPUs (AMD EPYC).", "r²SCAN+rVV10 single point of a molecule in our DFT code, with a search for lower electronic states (4 atoms): 15 s on 8 vCPUs (AMD EPYC).", "r²SCAN+rVV10 search for saddles and their ends in our DFT code, with the learned potential PET-MAD choosing the steps (162 atoms): 3,581 s on 16 vCPUs (AMD EPYC).", "rev-vdW-DF2 single point of a molecule in our DFT code, with a search for lower electronic states (4 atoms): 11 s on 8 vCPUs (AMD EPYC).", "RPBE single point of a molecule in our DFT code, with a search for lower electronic states (4 atoms): 7 s on 8 vCPUs (AMD EPYC).", "HSE06-D3(BJ) single point of a molecule in our DFT code, with a search for lower electronic states (4 atoms): 12 s on 8 vCPUs (AMD EPYC).", "rev-vdW-DF2 single point in our DFT code, with a search for lower electronic states (158 atoms): 261 s on 16 vCPUs (AMD EPYC).", "RPBE single point in our DFT code, with a search for lower electronic states (158 atoms): 189 s on 16 vCPUs (AMD EPYC).", "HSE06-D3(BJ) single point in our DFT code, with a search for lower electronic states (158 atoms): 35 s on one H200.", "rev-vdW-DF2 single points on 3 structures in our DFT code, with a search for lower electronic states (162 atoms): 603 s on 16 vCPUs (AMD EPYC).", "RPBE single points on 3 structures in our DFT code, with a search for lower electronic states (162 atoms): 673 s on 16 vCPUs (Intel Xeon).", "HSE06-D3(BJ) single points on 3 structures in our DFT code, with a search for lower electronic states (162 atoms): 104 s on one H200.", "r²SCAN+rVV10 force constants by finite differences in our DFT code, 4 runs (158 to 162 atoms): 1,258 to 2,296 s each on 16 vCPUs (AMD EPYC, Intel Xeon).", "r²SCAN+rVV10 force constants by finite differences in our DFT code (4 atoms): 38 s on 8 vCPUs (AMD EPYC).", "single points of a molecule or a capped cluster in HSE06-D3(BJ), ωB97M-V, r²SCAN+rVV10, in a triple-zeta basis, in our DFT code, 2 runs (4 to 21 atoms): 3 to 43 s each on 8 vCPUs (AMD EPYC).", "single points of a molecule or a capped cluster in HSE06-D3(BJ), ωB97M-V, r²SCAN+rVV10, in a triple-zeta basis, in our DFT code, 3 runs (25 atoms): 42 to 48 s each on 16 vCPUs (AMD EPYC, Intel Xeon)."]}